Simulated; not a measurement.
{"formula": "Sr3YRhO6", "space_group": "R-3c", "property": "Raman spectrum", "method": {"name": "harmonic modes at Γ, from force constants, Born charges and Raman tensors by perturbation theory in r²SCAN, with Placzek's formula for a powder's areas at 532 nm and 300 K, off resonance", "program": "The DFT code, with our own scripts for the modes, their symmetries and their areas", "known_error": "In our tests on 40 insulators, half of 110 measured Raman lines were met within 1.4%, and nine in ten within 7%; the line of largest area was the one that is measured strongest in 8 of 10 crystals (whose spectra we took from memory), and no efficiency was set against a measured one."}, "notes": ["Strongest means of largest area. Widths aren't calculated, and a narrow line may stand taller.", "Only a few kinds of bond are examined in naming a mode's motion, so it may also stretch others.", "The remaining notes are on the crystal's structure and ground state.", "In our tests on compounds of Rh, Ir, Pd, Pt or Au with oxygen or a halogen, the gap in r²SCAN was typically 30 to 50% narrower than HSE06's, which may itself be too wide."], "caution": "Some of these results are doubtful; see the notes after them.", "values": {"lines_allowed_by_symmetry": 14, "strongest_line_cm-1": 516, "strongest_line_percent_of_area": 22, "strongest_line_efficiency_1e-9_per_cm_per_sr": 92, "total_efficiency_1e-9_per_cm_per_sr": 410, "lines": [{"frequency_cm-1": 108, "symmetry": "Eg", "area_percent_of_strongest": 18, "kinetic_energy_and_motion": "Sr 69%, Y 25%"}, {"frequency_cm-1": 121, "symmetry": "A1g", "area_percent_of_strongest": 10, "kinetic_energy_and_motion": "Sr 99%"}, {"frequency_cm-1": 124, "symmetry": "Eg", "area_percent_of_strongest": 4, "kinetic_energy_and_motion": "Sr 69%, Y 23%"}, {"frequency_cm-1": 156, "symmetry": "Eg", "area_percent_of_strongest": 46, "kinetic_energy_and_motion": "Sr 89%"}, {"frequency_cm-1": 208, "symmetry": "Eg", "area_percent_of_strongest": 1, "kinetic_energy_and_motion": "Sr 69%, Y 16%, O 16%"}, {"frequency_cm-1": 218, "symmetry": "A1g", "area_percent_of_strongest": 2, "kinetic_energy_and_motion": "O 100%"}, {"frequency_cm-1": 264, "symmetry": "Eg", "area_percent_of_strongest": 56, "kinetic_energy_and_motion": "O 94%"}, {"frequency_cm-1": 322, "symmetry": "Eg", "area_percent_of_strongest": 1, "kinetic_energy_and_motion": "O 84%"}, {"frequency_cm-1": 373, "symmetry": "Eg", "area_percent_of_strongest": 12, "kinetic_energy_and_motion": "O 89%"}, {"frequency_cm-1": 380, "symmetry": "Eg", "area_percent_of_strongest": 16, "kinetic_energy_and_motion": "O 99%"}, {"frequency_cm-1": 481, "symmetry": "A1g", "area_percent_of_strongest": 15, "kinetic_energy_and_motion": "O 100%"}, {"frequency_cm-1": 516, "symmetry": "Eg", "area_percent_of_strongest": 100, "kinetic_energy_and_motion": "O 100%; stretches Rh–O"}, {"frequency_cm-1": 536, "symmetry": "Eg", "area_percent_of_strongest": 88, "kinetic_energy_and_motion": "O 99%; stretches Rh–O"}, {"frequency_cm-1": 578, "symmetry": "A1g", "area_percent_of_strongest": 78, "kinetic_energy_and_motion": "O 100%; stretches Rh–O"}], "optical_modes_by_where_symmetry_allows_them": {"Raman": "4A1g + 10Eg", "infrared": "6A2u + 11Eu", "neither Raman nor infrared": "5A1u + 6A2g"}, "mean_electronic_permittivity": 4.43}, "structure": {"cell": {"a": 9.775, "c": 11.335}, "sites": [["Sr", "18e", 0.3696, 0, 0.25], ["Y", "6a", 0, 0, 0.25], ["Rh", "6b", 0, 0, 0], ["O", "36f", 0.0226, 0.179, 0.3877]], "relaxed_in": "r²SCAN", "starting_structure": "a calculated one from the Materials Project"}, "ground_state": {"method": "r²SCAN", "program": "dft", "energy_above_hull_meV_per_atom": 0, "magnetic_order": "none"}, "notes_on_the_results": {"notes": ["The line at 536 cm⁻¹ is 88% as strong as the strongest, so a small error could make them change places.", "With a least direct gap of only 2.69 eV in r²SCAN, the Raman strengths are rough, and in our test a gap of 1.2 eV gave ZnO the wrong strongest line. They grow fast as a gap narrows, so any error in the gap shows in them, and a laser of 2.33 eV that is near the real gap, or above it, gives other strengths, by resonance.", "A separate calculation of its harmonic spectrum, by frozen waves, found no imaginary mode at its own wavevectors."]}, "run_times": {"this_property": ["r²SCAN DFPT Γ-point phonons, permittivity and Born charges with their ground state (22 atoms, 54 k-points, further k-points of its own for the field's response): 47 s on 16 vCPUs (AMD EPYC).", "r²SCAN DFPT Raman tensors and χ⁽²⁾ with their ground state (22 atoms, 4×4×4 k-mesh, further k-points of its own for the field's response): 64 s on 16 vCPUs (AMD EPYC).", "Together these used 30 vCPU-minutes."]}}